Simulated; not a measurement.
{"formula": "ZnZrN2", "space_group": "P3m1", "property": "point defect", "of": {"defect": "Zr on Zn's site"}, "method": {"name": "r²SCAN supercell at one k-point, searched from several starting structures in PBEsol, corrected for its size, and set against HSE06's band edges", "program": "VASP 6.6.1, with our DFT code for the band edges and the permittivity, and pydefect 0.10.1 for the correction", "known_error": "This sort of defect wasn't checked systematically, but donors' levels deeper than 0.1 eV were 0.4 eV from measured ones on average, and anion vacancies' 0.6 eV; formation energies were 0.5 eV off for Schottky and Frenkel pairs, nearly all in halides, and a like calculation of neutral oxygen vacancies was 0.8 eV off."}, "notes": ["Charges from +2 to −2 were calculated, in a supercell of 72 atoms whose images lie 9.8 Å apart. There, at one mean-value k-point, away from Γ, VASP relaxed 18 defect structures with PBEsol, and then, with r²SCAN, the best at each charge that the defect held. A relaxation stops, often at its first step in the second functional, once it is predicted to gain under 4 meV more in the first or 8 meV in the second, and that gain is counted. One that runs out of steps may have up to 50 meV left. The size correction (after Kumagai and Oba) uses a static permittivity of 14 to 48 by axis.", "Where Zr has a partly filled d or f shell, its levels are less sure, since r²SCAN misplaces such a shell.", "The remaining notes are on the crystal's structure and ground state.", "The gap in r²SCAN is typically 20 to 30% too narrow, by our tests."], "caution": "Some of these results are doubtful; see the notes after them.", "structure": {"cell": {"a": 3.279, "c": 5.274}, "sites": [["Zn", "1a", 0, 0, 0], ["Zr", "1b", "1/3", "2/3", 0.4479], ["N", "1a", 0, 0, 0.6332], ["N", "1c", "2/3", "1/3", 0.1898]], "relaxed_in": "r²SCAN", "starting_structure": "a calculated one from the Materials Project"}, "values": {"host_band_gap_eV": 3.21, "stable_charges": [2, 1], "further_charges_may_be_stable": true, "transition_levels": [{"charges": "+2/+1", "above_valence_band_eV": null, "below_conduction_band_eV": null}], "formation_energy_with_fermi_level_at_valence_band_top_eV": {"+2": -2.37, "+1": null}, "formation_energy_with_fermi_level_in_mid_gap_eV": 0.84, "growth_for_these_energies": {"chemical_potentials_from_elements_at_0_K_eV": {"Zr": -3.66, "Zn": 0.0}, "in_equilibrium_with": ["elemental Zn", "solid Zr₃N₄ from the Materials Project"]}, "unpaired_electrons": {"+2": 0, "+1": 1}}, "ground_state": {"method": "r²SCAN", "program": "our DFT code", "energy_above_hull_meV_per_atom": 0, "magnetic_order": "none"}, "notes_on_the_results": {"notes": ["Aligned by the mean electrostatic potential, HSE06's valence-band top lies 0.52 eV below r²SCAN's, and its conduction-band bottom 0.21 eV above r²SCAN's, whose gap is 2.48 eV with the supercell's settings. Unless it is said below, a deep level stays put while those edges move, so its depth changes by that edge's shift.", "It isn't known whether the defect can turn negative.", "At a charge of +2, it has 4 N at 2.02 to 2.10 Å, where Zn had 4 N at 1.93 to 2.14 Å. At a charge of +1 the defect has the localised electron. 24% of its orbital is on one Zr, with 36% in all on three more Zr nearby. The first Zr's 6 bonds to N, of 2.07 to 2.44 Å, change by between −0.05 and +0.07 Å.", "By these energies the crystal can't form from N₂ at 1000 K and 1 bar (−1.03 eV for N), so the growth that needs the least of that gas is taken, whether or not it is the best.", "The following capture's numbers are only for information, and aren't settled, since the energy of one of its two charges isn't. At a charge of +1 the defect can capture a hole from the valence-band top, which frees 2.58 eV. The atoms then move, by 1.6 amu^½ Å in mass-weighted distance, and give 0.39 eV to phonons, so the emission peaks at 2.19 eV. Of that relaxation, 0.18 eV is the correction for the cell's size, mostly for the ions' polarisation beyond it. The motion and its forces are only those within the cell. By the forces that set off that motion, the phonons' mean energy is 60 meV, and so the Huang–Rhys factor is 6.5. That makes the band 0.36 eV wide at half its height in the cold, and 0.40 eV at 300 K. The two states' parabolas cross 3.1 eV up, which is the classical barrier to capture without light. Any error in HSE06's gap passes into these energies.", "These further numbers aren't settled. States at a charge of 0, −1 and −2 aren't counted, since this method can't put a further, loosely held electron on the same footing as the trapped first one. If they are counted, then by r²SCAN's own states, at +2, +1, 0, −1 and −2, without the trapped one, (+1/0) lies 0.36 eV below the conduction-band bottom, (0/−1) lies 0.25 eV below the conduction-band bottom and (−1/−2) lies 0.17 eV below the conduction-band bottom. A carrier in a wide orbital is counted from its band edge there, and moves with it from r²SCAN to HSE06. The energy of so spread an electron depends on the cell. At its one k-point, the perfect crystal's lowest empty level lies 0.07 eV above the conduction-band bottom.", "At a charge of +1 the electron is loosely trapped. In our tests such ones came out up to 1.1 eV deeper than in HSE06, so that charge's energy and levels aren't settled. Whether a charge more negative than +1 is stable isn't known, since that turns on an energy that this method can't give.", "These numbers aren't settled, and are only for information. With the Fermi level at the valence-band top, the formation energy came out at 0.22 eV at a charge of +1 and 3.41 eV or less at 0. A bound isn't a run's energy, but that of the next charge with a weakly bound carrier added. A localised carrier's energy is from an orbital of the distorted cell without it, and moves with its band edge from r²SCAN to HSE06. Counted from the valence-band top, the runs put the level (+2/+1) at 2.58 eV.", "With the Fermi level less than 1.18 eV above the valence-band top its energy is below zero, so it would form until it had pushed the Fermi level back.", "Only the nearest neighbours are listed, so longer bonds may be left out. HSE06 often makes so wide a gap too narrow, by a few tenths of an eV or, in the widest, by over 2 eV, so levels may lie further from one edge or both than is given, and one just inside the true gap may be missed. The edges' error also passes into the formation energies of charged states, and of those with a shallow or localised carrier."]}, "run_times": {"this_property": ["Our DFT code, r²SCAN single point (4 atoms, 240 k-points): 5 s on 4 vCPUs (AMD EPYC).", "Our DFT code, HSE06 single point with band energies, 2 runs (4 atoms, 240 k-points): 15 s (bands at 1 k-point) and 16 s (bands at 2 k-points) on 16 vCPUs (AMD EPYC).", "Our DFT code, r²SCAN single point with band energies (4 atoms, 450 k-points, bands at 4 k-points): 5 s on 4 vCPUs (AMD EPYC).", "Our DFT code, r²SCAN DFPT Γ-point phonons, permittivity and Born charges with their ground state (4 atoms, 240 k-points, further k-points of its own for the field's response): 20 s on 4 vCPUs (AMD EPYC).", "pydefect, finite-size charge corrections, 22 runs: 2 to 6 s each on 4 vCPUs (AMD EPYC), summing to 65 s.", "Its runs, timed or not, include those on the perfect crystal, and any on an element, but not those behind its hull of competing phases."]}}